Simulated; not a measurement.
{"formula": "NbCrB3", "space_group": "Cmcm", "property": "plasma frequency and Fermi velocity", "method": {"name": "r²SCAN", "program": "The DFT code and BoltzTraP2 26.3.1", "known_error": "In our tests on 28 metals, its plasma frequencies missed the measured ones by 13% in the median and were mostly too high, most of all in the magnets Fe and FeSn, at 1.7 and 2.6 times the measured."}, "notes": ["BoltzTraP2 interpolated the bands from 2300 irreducible k-points. The sums over the Fermi surface are at 300 K, without spin–orbit coupling, averaged over magnetic domains. The plasma frequency is Drude's, unscreened. All electrons are taken to have one mean free path λ, which isn't calculated. Correlations that make electrons heavier are left out.", "These are the figures of the magnetic order that is given, and can change much with that order.", "The remaining notes are on the crystal's structure and ground state.", "r²SCAN puts the magnetic metals Cr, Fe and Co too low in energy beside many of their compounds, so one that has been made can seem unstable, most of all where that element is among its competing phases.", "A non-collinear magnetic order, of which none was calculated, may be lower.", "r²SCAN can give a metal moments that are too large, or that the real one lacks, and can choose the wrong order."], "values": {"plasma_frequency_eV": 2.72, "rms_fermi_velocity_1e5_m_per_s": 2.68, "resistivity_times_mean_free_path_1e-16_ohm_m2": 20.2, "lowest_plasma_frequency_eV": 2.57, "highest_plasma_frequency_eV": 2.93, "resistivity_times_mean_free_path_along_best_axis_1e-16_ohm_m2": 17.9, "resistivity_times_mean_free_path_along_worst_axis_1e-16_ohm_m2": 22.1}, "structure": {"cell": {"a": 3.247, "b": 18.464, "c": 3.032}, "sites": [["Nb", "4c", 0, 0.0735, 0.25], ["Cr", "4c", 0, 0.7948, 0.25], ["B", "4c", 0, 0.3754, 0.25], ["B", "4c", 0, 0.4755, 0.25], ["B", "4c", 0, 0.6758, 0.25]], "relaxed_in": "r²SCAN", "starting_structure": "a guess, made by putting other elements into a known structure and scaling its cell"}, "ground_state": {"method": "r²SCAN", "program": "dft", "energy_above_hull_meV_per_atom": 4, "magnetic_order": "antiferromagnetic"}, "notes_on_the_results": {"notes": ["The plasma frequency is 2.93 eV along a, 2.65 along c and 2.57 along b, with a root mean square of 2.72. On their own k-mesh, these sums have 0.36 states per eV and atom at the Fermi level.", "The resistivity times λ is 17.9 × 10⁻¹⁶ Ω m² along a, 21.1 along c and 22.1 along b, with a harmonic mean of 20.2."]}, "run_times": {"this_property": ["r²SCAN single point with band energies, 11 runs (20 atoms, 800 k-points, spin-polarised): from 35 s (bands at 305 k-points) to 6.3 min (bands at 575 k-points) on 16 vCPUs (AMD EPYC), summing to 14 min.", "BoltzTraP2, band interpolation and Boltzmann transport, 4 runs (20 atoms, 12 bands): from 4 s (109 irreducible k-points) to 30 s (2,300 irreducible k-points) on 4 vCPUs (AMD EPYC), summing to 44 s.", "Together these used 3.9 vCPU-hours."]}}